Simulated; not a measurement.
{"formula": "BiSnTe2", "space_group": "Cmcm", "property": "electric field gradients and quadrupole couplings", "method": {"name": "r²SCAN+rVV10", "program": "dft", "known_error": "In our tests on 74 crystals, 83 quadrupole couplings of various elements lay typically 10% from the measured ones, and within 25% four times in five, though small ones can be far off."}, "notes": ["The gradients are for atoms at rest. Vzz is the tensor's principal value of largest size. A coupling is the size of eQVzz/h, for the isotope's tabulated quadrupole moment Q (Stone, IAEA, INDC(NDS)-0833, 2021, and for Bi arXiv:2503.19488). A site's number counts its element's sites in the structure's order. The gradients are calculated with harder PAW data than usual, which can change the gradients at elements other than Bi by about a tenth.", "Spin–orbit coupling is left out, which can move the gradients at and beside Bi, Sn and Te. In our tests it moved some heavy elements' by next to nothing, and Bi's in Bi₂Se₃ by over half."], "caution": "Some of these results are doubtful; see the notes after them.", "values": {"sites": {"Bi": {"Vzz_1e21_V_per_m2": -21.5, "asymmetry": 0.6, "Vzz_axis": "along b (towards a neighbouring Te)", "isotope": "209Bi", "quadrupole_coupling_size_MHz": 219, "highest_NQR_line_MHz": 35.5}, "Sn": {"Vzz_1e21_V_per_m2": -7.55, "asymmetry": 0.02}, "Te1": {"Vzz_1e21_V_per_m2": 8.97, "asymmetry": 0.62}, "Te2": {"Vzz_1e21_V_per_m2": -20.5, "asymmetry": 0.35}}}, "structure": {"cell": {"a": 4.575, "b": 25.304, "c": 4.399}, "sites": [["Bi", "4c", 0, 0.0559, 0.25], ["Sn", "4c", 0, 0.3119, 0.25], ["Te", "4c", 0, 0.1826, 0.25], ["Te", "4c", 0, 0.4318, 0.25]], "relaxed_in": "r²SCAN+rVV10", "starting_structure": "a calculated one from the Alexandria database"}, "ground_state": {"method": "r²SCAN+rVV10", "program": "dft", "energy_above_hull_meV_per_atom": 100, "magnetic_order": "none"}, "notes_on_the_results": {"notes": ["By Löwdin's projections, Bi's p orbital along the axis of Vzz holds 1.01 electrons, and the two across it 0.92 each on average. These counts move charge from anions to cations, so they compare only between sites with like neighbours, and to about 0.03 electron. In our tests an imbalance of under 0.2 electron followed the gradient poorly.", "At Sn, Te1 and Te2, a coarser mesh of k-points may change the gradient by up to a quarter, or by 0.04 × 10²¹ V/m² where it is small."]}, "run_times": {"this_property": ["r²SCAN+rVV10 single point with electric field gradients, 2 runs (8 atoms, 800 eV cutoff): 27 s (720 k-points) and 1.7 min (1,728 k-points) on 16 vCPUs.", "r²SCAN+rVV10 single point (8 atoms, 336 k-points): 78 s on 4 vCPUs (Intel Xeon).", "Together these used 40 vCPU-minutes."]}}